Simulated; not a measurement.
{"formula": "SrNpBr6", "space_group": "C2/m", "property": "refractive index and optical absorption", "method": {"name": "r²SCAN+rVV10 by independent particles, moved to HSE06's gap, without excitons, local fields, phonons or spin–orbit coupling", "program": "dft", "known_error": "We have no test on magnets, and in our tests on 54 other crystals with direct gaps over 1.2 eV, it missed the refractive index measured below the gap by 3% on average."}, "notes": ["In a magnet one shift for all transitions is crude, and those within an ion's own shell, which colour many such crystals, are missing. Local fields would lower the index and the absorption most for light polarised perpendicular to its layers. In our tests on four layered semiconductors, that index less the one within the layers was 0.2 to 0.6 too high, so a large birefringence may be half the real one, and a small one many times too small or of the wrong sign. With Np, spin–orbit coupling could lower the edge by anything from almost nothing to about 1.2 eV, and no value from this spectrum is corrected for that. If p, d or f levels of Np form a band edge, spin–orbit coupling mixes them, which can brighten a weak or forbidden transition, though not one that parity forbids, and can shrink the spread between polarisations. r²SCAN+rVV10 misplaces the f levels of Np, so the transitions from or to them are unreliable.", "Spin–orbit coupling, which is left out, splits a partly filled f shell, and may change the gap and this spectrum markedly.", "The onsets share the error of HSE06's gap. We have no test on such magnets, and in our tests on four magnetic dioxides of actinides HSE06 missed the measured gap by 0.3 eV on average.", "Coordinates of k are in the reciprocal axes of the conventional cell.", "The remaining notes are on the crystal's structure and ground state.", "A partly filled 5f shell has several states in r²SCAN, and a calculation can end in one that is up to 0.1 eV per atom above the lowest, with another gap and another ranking of the magnetic orders.", "The ground state's moments on neptunium are the spins alone, without the orbital moments that spin–orbit coupling brings. The real moments on neptunium, and their order, may be quite different, or they may vanish.", "r²SCAN puts the filled 5f levels of neptunium too high and the empty ones too low, so the real gap may be much wider than r²SCAN's, as it was by 1.5 to 2 eV in our tests of three dioxides.", "r²SCAN+rVV10 can choose the wrong magnetic order, or give one to a crystal that really has none."], "caution": "The crystal's structure or ground state is in some doubt; see the notes after the results.", "structure": {"cell": {"a": 7.274, "b": 11.57, "c": 7.13, "beta": 106.11}, "sites": [["Sr", "2a", 0, 0, 0], ["Np", "2d", 0, 0.5, 0.5], ["Br", "4i", 0.2415, 0, 0.7173], ["Br", "8j", 0.2147, 0.3327, 0.7424]], "relaxed_in": "r²SCAN+rVV10", "starting_structure": "a calculated one from the Alexandria database"}, "values": {"refractive_index_at_long_wavelengths": 1.85, "electronic_permittivity": 3.42, "refractive_index_at_589_nm": 1.91, "refractive_index_at_589_nm_by_polarisation": {"along b": 1.89, "at 29° from c": 1.91, "at 45° from a": 1.92}, "birefringence_at_long_wavelengths": 0.028, "birefringence_at_589_nm": 0.03, "abbe_number": 19, "onset_of_direct_absorption_at_1_per_μm_eV": 3.09, "onset_above_band_gap_eV": 0.19, "onset_of_direct_absorption_at_10_per_μm_eV": 3.63, "direct_absorption_at_589_nm_per_μm": 0, "efficiency_of_an_ideal_solar_cell_0.5_μm_thick_by_direct_absorption_percent": 3.0}, "ground_state": {"method": "r²SCAN+rVV10", "program": "dft", "energy_above_hull_meV_per_atom": 17, "magnetic_order": "ferromagnetic", "kind_of_order_is_decided_in_this_method": false}, "notes_on_the_results": {"notes": ["Every transition is moved up by 1.38 eV, which makes the least direct gap 2.96 eV, as in HSE06. The band gap in HSE06 is 2.90 eV, and without phonons nothing is absorbed between the two.", "The transition across r²SCAN+rVV10's least direct gap, at the zone-boundary point k = (0, 1, 0.5), is forbidden or nearly so: its Kane energy 2|p|²/m is under 0.01 eV. The first transition at that point whose mean Kane energy is 1 eV or more lies 2.89 eV higher.", "Some polarisation reaches 1 per μm at 3.05 eV, and at 3.16 eV all of them do, a spread of 0.11 eV. The first polarisation lies along b and the last at 36° from c, 90° apart.", "Up to 10 eV, the mean ε₂, smoothed by 0.1 eV, has peaks of 1.0 at 3.7 eV, 1.3 at 4.7 eV, 3.5 at 6.1 eV and 3.5 at 7.4 eV.", "Sunlight (AM1.5G) offers 2.5 mA/cm² above the band gap of 2.90 eV, of which a film 500 nm thick on a mirror, with no reflection at its front, absorbs 1.3 by direct transitions. With only the radiative loss of a perfect absorber with that gap, a film's efficiency would be 3.0%.", "The remaining notes are on the crystal's structure and ground state.", "The magnetic order is undecided, since the lowest states are too close to rank with confidence.", "The gap depends on the order: in r²SCAN+rVV10 and on the same k-points, another state, with opposed spins and no net moment, has a gap that is 0.12 eV wider."]}, "run_times": {"this_property": ["HSE06 single point with band energies, 2 runs (8 atoms, 3×3×3 k-mesh, bands at 6 k-points, spin-polarised): 2.1 to 3.6 min each on 16 vCPUs (Intel Xeon).", "PBEsol+U single point, 2 runs (8 atoms, 8 k-points, spin-polarised): 15 to 83 s each on 4 vCPUs (Intel Xeon).", "PBEsol+U search for the lowest filling of the orbitals (8 atoms, 8 k-points, spin-polarised, light settings): 1.8 min on 4 vCPUs (Intel Xeon).", "r²SCAN+rVV10 single point with independent-particle optics, 2 runs (8 atoms, 180 k-points, spin-polarised): 43 s (1 k-point for the optics, 34 empty bands) and 4.3 min (67 empty bands, k·p interpolation between the k-points) on 16 vCPUs (Intel Xeon).", "Together these used 3.1 vCPU-hours."]}}